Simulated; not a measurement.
{"material": "amorphous Ta₀.₇Lu₀.₃O₂.₂ on 4H-SiC", "family": "amorphous insulators on GaN and silicon carbide", "design": {"channel": "4H-SiC", "host": "Ta", "guest": "Lu", "share": 0.3, "nitrogen": 0}, "what": "one cell of amorphous Ta₀.₇Lu₀.₃O₂.₂", "formula": "Lu9Ta21O66", "method": "Quenched from the melt with the learned potential PET-MAD, which also gave the vibrations, and relaxed with its cell in r²SCAN (our DFT code). The gap with vibrations is from one snapshot, so its difference from the gap at rest is noisy. A gap is at Γ. It passes over one filled level for every 20 anions, and up to as many empty ones that are spread over fewer than ten atoms. The optical permittivity is from r²SCAN in VASP.", "check_against_measurements": {"summary": "Barriers for holes were compared with 18 photoemission values from three groups, mostly of simple oxides on GaN. A change of insulator within one group's values was 0.63 eV off, against 1.03 eV for predicting no change, but among the metal oxides alone it was hardly better than predicting no change. Barriers for electrons failed the same check (1.6 eV off, no better than no change), and oxynitrides, the interface's own dipole and the other properties are unchecked.", "properties": {"barrier for holes": {"bar": "missed, with an error in a change of 0.63 eV, where 0.5 was allowed and predicting no change gives 1.03", "least_change_taken_as_resolved": "0.65 eV"}}, "failed": {"barrier for electrons": "an error in a change of 1.63 eV, against a bar of 0.50 and 1.60 for predicting no change"}}, "known_limit": "Against 12 measured cases on GaN and SiC, ten of this method's conduction edges were within about 0.8 eV, as often high as low. MgO's was about 3 eV too low, and that of an oxide of Al and Ti 1.5 eV too high. So a change in the barrier for electrons between insulators was no better than predicting none.", "caveats": ["By our own rule, a cell is partly crystallised if its cations' strongest Bragg peak is over half a perfect crystal's. Glassy ones have 0.15 to 0.4 of it, and some lie between.", "The hybrid's gaps of these glasses can miss those of real films by about 2 eV either way. Silica's is 9.9 eV against a measured 8.9 (Afanas'ev and Stesmans, 2000), and MgO's barriers on GaN are 2.3 eV for holes and 0.1 for electrons, against a measured 1.2 and 2.8 (Supardan and colleagues, 2019)."], "quench_ps": 14.1, "partly_crystallised": false, "density_g_cm3": 7.489, "optical_permittivity_zz": 3.756, "gap_ev": {"r2scan": 4.03, "hse06": 5.143, "dielectric_dependent_pbe0": 6.065, "dielectric_dependent_pbe0_with_vibrations": 5.669}, "cations": {"Lu": {"anions_around": 6.556, "median_bond_angstrom": 2.25}, "Ta": {"anions_around": 5.571, "median_bond_angstrom": 1.961}}, "largest_force_left_ev_angstrom": 0.056, "structure_from_learned_potential": {"lattice_angstrom": [[11.253, 0.0, 0.0], [0.0, 11.253, 0.0], [0.0, 0.0, 11.253]], "sites_fractional": [["Ta", 0.613, 0.5068, 0.5774], ["O", 0.1256, 0.4347, 0.4806], ["Ta", 0.8003, 0.8642, 0.8095], ["O", 0.5352, 0.7643, 0.3746], ["O", 0.5409, 0.7398, 0.0306], ["O", 0.7509, 0.8606, 0.4356], ["Ta", 0.214, 0.1825, 0.7054], ["Lu", 0.224, 0.8916, 0.6782], ["Ta", 0.0101, 0.6471, 0.7974], ["Ta", 0.5076, 0.4965, 0.1875], ["Ta", 0.1843, 0.9172, 0.1461], ["Ta", 0.4667, 0.0525, 0.098], ["Ta", 0.5887, 0.9163, 0.4543], ["O", 0.5213, 0.6293, 0.6672], ["O", 0.9113, 0.0552, 0.3139], ["O", 0.8306, 0.0079, 0.7172], ["O", 0.2601, 0.7811, 0.5152], ["O", 0.4111, 0.201, 0.0219], ["Lu", 0.7464, 0.0094, 0.2349], ["O", 0.8525, 0.1001, 0.101], ["O", 0.398, 0.4025, 0.8122], ["O", 0.4376, 0.4063, 0.3031], ["O", 0.6555, 0.5925, 0.2247], ["O", 0.4087, 0.9348, 0.4105], ["O", 0.446, 0.4526, 0.57], ["O", 0.0577, 0.1897, 0.1186], ["Ta", 0.933, 0.138, 0.71], ["O", 0.2171, 0.049, 0.5213], ["O", 0.0689, 0.207, 0.3779], ["Ta", 0.3513, 0.7361, 0.3731], ["O", 0.0393, 0.504, 0.8738], ["O", 0.5615, 0.9353, 0.6089], ["O", 0.4556, 0.9618, 0.9632], ["O", 0.0844, 0.0451, 0.6997], ["O", 0.2108, 0.3863, 0.0481], ["Ta", 0.9998, 0.324, 0.4973], ["O", 0.9953, 0.8423, 0.5183], ["O", 0.709, 0.1648, 0.9373], ["O", 0.6226, 0.0643, 0.3881], ["O", 0.6697, 0.3775, 0.957], ["Ta", 0.3016, 0.0564, 0.379], ["O", 0.0225, 0.9084, 0.1352], ["O", 0.2921, 0.2734, 0.6003], ["O", 0.4331, 0.6481, 0.2229], ["Lu", 0.8045, 0.4965, 0.3645], ["O", 0.217, 0.2608, 0.8557], ["O", 0.7684, 0.2245, 0.2612], ["Lu", 0.0463, 0.3369, 0.9678], ["O", 0.3838, 0.2, 0.3774], ["O", 0.1555, 0.9995, 0.3044], ["Ta", 0.946, 0.2123, 0.2446], ["O", 0.3821, 0.8421, 0.7838], ["O", 0.1666, 0.0165, 0.0076], ["O", 0.7444, 0.8208, 0.1877], ["O", 0.6272, 0.3688, 0.1791], ["O", 0.0604, 0.2709, 0.6602], ["O", 0.7873, 0.7813, 0.6642], ["Ta", 0.5971, 0.7554, 0.1905], ["O", 0.2738, 0.8078, 0.0359], ["O", 0.2904, 0.5856, 0.4028], ["O", 0.9713, 0.6305, 0.6361], ["O", 0.3683, 0.6271, 0.8729], ["Ta", 0.9946, 0.0462, 0.0122], ["O", 0.6631, 0.4276, 0.7092], ["Ta", 0.4003, 0.7765, 0.9366], ["Ta", 0.6734, 0.2845, 0.8149], ["O", 0.5549, 0.1882, 0.7573], ["O", 0.7225, 0.6159, 0.5049], ["Lu", 0.1225, 0.6271, 0.5085], ["O", 0.3287, 0.0342, 0.1907], ["O", 0.6491, 0.8908, 0.8523], ["Lu", 0.5051, 0.0059, 0.7752], ["O", 0.8714, 0.4152, 0.5288], ["Lu", 0.0279, 0.0209, 0.4541], ["Lu", 0.313, 0.3887, 0.4507], ["O", 0.8763, 0.7147, 0.8672], ["O", 0.321, 0.0555, 0.7341], ["Ta", 0.384, 0.5433, 0.7215], ["O", 0.2379, 0.5704, 0.657], ["O", 0.9339, 0.6375, 0.4047], ["O", 0.9893, 0.1657, 0.886], ["O", 0.4397, 0.4568, 0.0429], ["O", 0.9406, 0.3686, 0.3204], ["O", 0.5394, 0.9241, 0.1926], ["Ta", 0.3398, 0.3404, 0.9627], ["O", 0.1238, 0.7663, 0.7848], ["O", 0.6426, 0.4023, 0.4424], ["O", 0.8826, 0.3316, 0.0832], ["Ta", 0.858, 0.7452, 0.5142], ["Ta", 0.7293, 0.2633, 0.0767], ["Lu", 0.5835, 0.2563, 0.3333], ["O", 0.9136, 0.9375, 0.9191], ["O", 0.9146, 0.1562, 0.5421], ["O", 0.603, 0.139, 0.1509], ["O", 0.2476, 0.7948, 0.2631], ["O", 0.8257, 0.2629, 0.7496]]}, "structure_after_r2scan": {"lattice_angstrom": [[11.198, 0.032, -0.027], [0.032, 11.25, 0.114], [-0.027, 0.114, 11.319]], "sites_fractional": [["Ta", 0.6084, 0.5083, 0.575], ["O", 0.1255, 0.4351, 0.4824], ["Ta", 0.8031, 0.8606, 0.8087], ["O", 0.5365, 0.7622, 0.3784], ["O", 0.5427, 0.7386, 0.0344], ["O", 0.7513, 0.8611, 0.4336], ["Ta", 0.2128, 0.185, 0.7119], ["Lu", 0.2289, 0.8939, 0.6758], ["Ta", 0.0188, 0.6457, 0.7933], ["Ta", 0.5062, 0.4978, 0.1877], ["Ta", 0.1835, 0.9158, 0.1475], ["Ta", 0.4679, 0.0522, 0.0978], ["Ta", 0.5871, 0.9165, 0.4551], ["O", 0.5162, 0.6324, 0.6598], ["O", 0.9117, 0.0572, 0.3154], ["O", 0.8359, 0.0051, 0.7168], ["O", 0.2648, 0.7787, 0.5156], ["O", 0.4125, 0.2033, 0.0237], ["Lu", 0.7478, 0.0069, 0.2385], ["O", 0.8494, 0.1009, 0.1022], ["O", 0.397, 0.4056, 0.8142], ["O", 0.435, 0.4058, 0.3012], ["O", 0.6566, 0.5904, 0.229], ["O", 0.41, 0.9348, 0.4057], ["O", 0.4402, 0.4539, 0.5721], ["O", 0.0552, 0.1883, 0.1192], ["Ta", 0.9337, 0.1387, 0.7109], ["O", 0.2191, 0.0377, 0.5173], ["O", 0.0717, 0.2079, 0.3773], ["Ta", 0.3533, 0.7341, 0.3748], ["O", 0.0466, 0.5023, 0.8726], ["O", 0.5606, 0.9369, 0.6084], ["O", 0.4611, 0.9631, 0.9639], ["O", 0.0884, 0.0477, 0.6999], ["O", 0.2091, 0.3845, 0.0506], ["Ta", 0.0008, 0.3226, 0.496], ["O", 0.9976, 0.839, 0.5131], ["O", 0.7038, 0.1649, 0.9379], ["O", 0.6227, 0.0647, 0.3876], ["O", 0.6668, 0.3776, 0.9543], ["Ta", 0.3001, 0.0562, 0.3751], ["O", 0.0207, 0.9045, 0.1357], ["O", 0.2888, 0.2706, 0.6006], ["O", 0.4344, 0.6493, 0.2254], ["Lu", 0.8026, 0.4983, 0.3637], ["O", 0.2168, 0.2636, 0.8592], ["O", 0.7677, 0.2271, 0.261], ["Lu", 0.0476, 0.3346, 0.9669], ["O", 0.3824, 0.1997, 0.3788], ["O", 0.1527, 0.9998, 0.301], ["Ta", 0.9454, 0.2145, 0.2441], ["O", 0.3861, 0.8461, 0.785], ["O", 0.1644, 0.019, 0.0109], ["O", 0.7475, 0.8199, 0.1891], ["O", 0.6246, 0.3689, 0.1765], ["O", 0.0578, 0.2734, 0.663], ["O", 0.7895, 0.7823, 0.6625], ["Ta", 0.5994, 0.7551, 0.1932], ["O", 0.2758, 0.8095, 0.0366], ["O", 0.2907, 0.5839, 0.4043], ["O", 0.9721, 0.6305, 0.6348], ["O", 0.3717, 0.6306, 0.8717], ["Ta", 0.9907, 0.044, 0.0148], ["O", 0.6598, 0.4301, 0.708], ["Ta", 0.4024, 0.7781, 0.9378], ["Ta", 0.67, 0.2846, 0.8133], ["O", 0.5528, 0.1905, 0.7521], ["O", 0.7222, 0.6163, 0.5053], ["Lu", 0.1218, 0.6284, 0.506], ["O", 0.33, 0.0327, 0.1903], ["O", 0.6509, 0.8847, 0.8503], ["Lu", 0.5084, 0.0067, 0.7755], ["O", 0.8704, 0.4116, 0.5258], ["Lu", 0.0291, 0.0199, 0.4548], ["Lu", 0.3126, 0.386, 0.4509], ["O", 0.8841, 0.7112, 0.8627], ["O", 0.3226, 0.0586, 0.7356], ["Ta", 0.381, 0.5469, 0.7217], ["O", 0.2303, 0.5735, 0.6638], ["O", 0.9333, 0.6362, 0.405], ["O", 0.9878, 0.163, 0.8854], ["O", 0.4366, 0.4622, 0.0437], ["O", 0.9404, 0.3696, 0.3191], ["O", 0.5394, 0.9219, 0.1954], ["Ta", 0.3398, 0.3439, 0.9659], ["O", 0.1265, 0.7706, 0.7817], ["O", 0.6382, 0.4044, 0.4411], ["O", 0.8809, 0.3308, 0.0814], ["Ta", 0.858, 0.7439, 0.5139], ["Ta", 0.7267, 0.2638, 0.0752], ["Lu", 0.5834, 0.2561, 0.3333], ["O", 0.9102, 0.9356, 0.9232], ["O", 0.918, 0.1569, 0.5421], ["O", 0.6037, 0.1374, 0.1521], ["O", 0.2466, 0.7934, 0.2651], ["O", 0.8208, 0.26, 0.7464]]}, "run_times": ["r²SCAN and HSE06 on the channel's crystal in our DFT code (8 atoms): 8 s on 16 vCPUs (Intel Xeon).", "melt, quench and vibrations of the glass with PET-MAD, 6 runs (96 atoms): 981 to 3,598 s each on 4 vCPUs (AMD EPYC, Intel Xeon).", "r²SCAN relaxation of the glass in our DFT code, 6 runs (96 atoms): 207 to 634 s each on 16 vCPUs (AMD EPYC, Intel Xeon).", "levels of the glass in our DFT code, once with HSE06 and twice with dielectric-dependent PBE0, 6 runs (96 atoms): 291 to 834 s each on 16 vCPUs (AMD EPYC, Intel Xeon).", "melt and quench of the insulator on the channel with PET-MAD, 10 runs (276 atoms): 590 to 1,591 s each on 16 vCPUs (AMD EPYC, Intel Xeon).", "r²SCAN relaxation of the stack in our DFT code, 10 runs (372 atoms): 273 to 892 s each on 16 vCPUs (Intel Xeon)."]}